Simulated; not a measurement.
{"material": "Im-3m Nb(110) on P6₃/mmc Sm(0001)", "family": "joints between two conductors", "design": {"substrate": "Sm", "film": "Nb", "fit": 1}, "method": "One abrupt interface between two stoichiometric slabs in vacuum, at 0 K, with the film strained to the substrate. Indices are on the axes of each space group's standard setting. Each crystal was relaxed beforehand in r²SCAN+rVV10 in VASP. The learned potential PET-MAD ranked its faces and endings, and with D3 chose the arrangement, and but for magnetic metals and some other magnets set the film's thinning and inner displacements and each slab's far face, which DFT holds as they are. r²SCAN+rVV10 in our DFT code (PAW, 480 eV, dipole correction) relaxed up to 6 Å on each side of the interface, and the same atoms of each slab alone, for up to three pairs of endings. The values are those of the pair with the highest work of separation less the cost of its two cuts, which is the potential's less what the bare slabs gain in DFT.", "check_against_measurements": {"summary": "The works were compared with published values for 30 pairs. The 6 pairs of solid elements, whose values rest on estimated surface energies, were 0.27 J/m² off (root mean square), but the 24 of a metal on a carbide, nitride or boride, mostly measured as liquid drops and then raised by 28% (the median by which the solid metals' calculated surface energies exceed their liquids' measured surface tensions), were 1.3 J/m² too high on average, and their differences hardly beat predicting none (1.15 against 1.26 J/m²). The work functions of 41 faces, nearly all of elements, were 0.31 eV off, and 0.11 eV too low on average. Works between other compounds, and the distance, are unchecked. About a fifth of the library was added after this comparison: most of its magnets, ordered alloys and semimetals, every crystal of over 24 atoms, and those with Pr, Nd or a noble gas.", "properties": {"work of separation": {"bar": "missed, with an error in a change of 1.18 J/m², against a bar of 0.45 and 1.44 for predicting no change", "least_change_taken_as_resolved": "1.45 J/m²"}, "contact potential": {"bar": "missed, with an error in a change of 0.41 eV, against a bar of 0.30 and 0.82 for predicting no change", "least_change_taken_as_resolved": "0.45 eV"}}}, "known_limit": "Where our DFT code holds a lanthanide's 4f shell in the core, it uses pslibrary's PAW files with an added f projector. That projector was set by agreement with VASP, so a repeat in VASP isn't wholly independent.", "warnings": ["The 4f electrons of Sm are held in the core, as for a trivalent atom, by pslibrary's PAW files with an added f projector that was set by agreement with VASP.", "Nothing tests how far the two crystals would react in time, or whether this interface could be grown. Other faces, endings or oxygen contents can give very different values."], "substrate": {"formula": "Sm", "space_group": "P6_3/mmc", "lattice_lengths_A": [3.631, 3.631, 11.685], "face": "(0001)", "cells_in_the_ending": 1, "outer_planes_before_relaxing": "Sm, Sm at 2.9 Å", "bare_work_function_eV": 3.36}, "film": {"formula": "Nb", "space_group": "Im-3m", "lattice_lengths_A": [3.294, 3.294, 3.294], "face": "(110)", "cells_in_the_ending": 1, "outer_planes_before_relaxing": "Nb, Nb at 2.3 Å", "note": "The lattice lengths are the unstrained crystal's, and the bare levels the strained film's.", "bare_work_function_eV": 4.71}, "fit": "9 cells of Nb(110) on 6 of Sm(0001), with [3-3-1] along [11-20], in 68.5 Å² and 69 atoms; the film is strained by +2.6% and −3.3% in the plane and +0.3% along its normal", "values": {"work_of_separation_J_per_m2": 2.92, "shortest_distance_across_A": 2.9, "contact_potential_eV": 1.35}, "standard_errors": {}, "definitions": {"work_of_separation_J_per_m2": "The energy to part the interface into two relaxed slabs, with the film still strained.", "shortest_distance_across_A": "The shortest distance between an atom of the substrate and one of the film.", "contact_potential_eV": "The film's work function less the substrate's, on the bare faces that join."}, "search": ["the learned potential PET-MAD, with D3's dispersion, relaxed 32 placings, and has a work of separation of 2.94 J/m² for this one", "Sm ends, before relaxing and in one cell of its face, in Sm, Sm at 2.9 Å", "the potential has no spin, and was given Y in place of Sm"], "other_endings": [], "bonding": "shortest distance across 2.90 Å (Nb–Sm, the film's atom first); contacts within 1.17 times their covalent radii and 0.7 Å of both atoms' shortest: Nb–Sm 20.4 per nm² at 2.90–3.60 Å", "structure": {"cell_A": [[-7.263, 0.0, 0.0], [1.816, -9.435, 0.0], [0.0, 0.0, 33.6]], "symbols": "Sm Sm Sm Sm Sm Sm Sm Sm Sm Sm Sm Sm Sm Sm Sm Sm Sm Sm Sm Sm Sm Sm Sm Sm Nb Nb Nb Nb Nb Nb Nb Nb Nb Nb Nb Nb Nb Nb Nb Nb Nb Nb Nb Nb Nb Nb Nb Nb Nb Nb Nb Nb Nb Nb Nb Nb Nb Nb Nb Nb Nb Nb Nb Nb Nb Nb Nb Nb Nb", "substrate_atoms": 24, "positions_from_the_learned_potential_A": [[-3.63, -4.2, 6.54], [-3.63, -6.29, 9.33], [-1.82, -5.23, 12.22], [-3.62, -6.19, 15.15], [-5.45, -1.06, 6.54], [-5.44, -3.14, 9.33], [-3.63, -2.08, 12.23], [-5.4, -3.2, 15.11], [0.0, -4.2, 6.54], [0.01, -6.29, 9.33], [-5.44, -5.24, 12.23], [-0.04, -6.31, 15.1], [-1.81, -1.06, 6.54], [-1.81, -3.14, 9.33], [0.02, -2.09, 12.23], [-1.75, -3.12, 15.14], [-1.81, -7.35, 6.54], [-1.81, -9.43, 9.33], [-0.0, -8.41, 12.25], [-1.82, -9.37, 15.16], [-5.45, -7.35, 6.54], [-5.44, -9.43, 9.33], [-3.64, -8.38, 12.26], [-0.01, -0.05, 15.16], [-0.54, -7.92, 27.06], [-2.06, -0.06, 24.83], [-0.54, -7.92, 22.48], [-2.06, -0.07, 20.15], [-0.46, -7.96, 17.81], [-3.16, -6.88, 27.06], [-2.86, -8.44, 24.83], [-3.17, -6.87, 22.48], [-2.84, -8.44, 20.17], [-3.0, -6.98, 17.91], [-5.18, -8.97, 27.06], [-6.7, -1.11, 24.83], [-5.18, -8.97, 22.48], [-6.73, -1.12, 20.17], [-5.14, -8.86, 17.97], [-1.75, -1.63, 27.06], [-1.45, -3.2, 24.83], [-1.75, -1.63, 22.48], [-1.47, -3.22, 20.12], [-1.84, -1.55, 17.82], [-4.37, -0.59, 27.06], [-4.07, -2.15, 24.83], [-4.38, -0.58, 22.48], [-4.11, -2.18, 20.14], [-4.47, -0.72, 17.89], [-6.39, -2.68, 27.06], [-6.09, -4.25, 24.83], [-6.39, -2.68, 22.48], [-6.1, -4.26, 20.11], [-6.58, -2.66, 17.8], [-1.15, -4.78, 27.06], [-0.85, -6.35, 24.83], [-1.15, -4.77, 22.48], [-0.81, -6.33, 20.13], [-1.14, -4.82, 17.79], [-3.77, -3.73, 27.06], [-3.47, -5.3, 24.83], [-3.77, -3.73, 22.48], [-3.45, -5.29, 20.13], [-3.75, -3.76, 17.76], [-5.79, -5.83, 27.06], [-5.49, -7.4, 24.83], [-5.79, -5.82, 22.48], [-5.46, -7.38, 20.15], [-5.7, -5.75, 17.74]], "relaxed_positions_A": [[-3.63, -4.2, 6.54], [-3.63, -6.29, 9.33], [-1.8, -5.29, 12.21], [-3.59, -6.13, 15.11], [-5.45, -1.06, 6.54], [-5.44, -3.14, 9.33], [-3.64, -2.15, 12.24], [-5.49, -3.17, 15.14], [0.0, -4.2, 6.54], [0.01, -6.29, 9.33], [-5.46, -5.32, 12.23], [-0.06, -6.29, 15.15], [-1.81, -1.06, 6.54], [-1.81, -3.14, 9.33], [0.02, -2.16, 12.24], [-1.8, -3.09, 15.12], [-1.81, -7.35, 6.54], [-1.81, -9.43, 9.33], [-0.01, -8.47, 12.25], [-1.86, -9.37, 15.17], [-5.45, -7.35, 6.54], [-5.44, -9.43, 9.33], [-3.64, -8.43, 12.24], [0.0, 0.01, 15.14], [-0.54, -7.94, 27.07], [-2.05, -0.07, 24.84], [-0.54, -7.93, 22.5], [-2.06, -0.07, 20.17], [-0.51, -7.95, 17.89], [-3.16, -6.89, 27.07], [-2.86, -8.46, 24.84], [-3.16, -6.88, 22.5], [-2.85, -8.45, 20.17], [-3.07, -6.93, 17.91], [-5.18, -8.99, 27.07], [-6.69, -1.12, 24.84], [-5.18, -8.98, 22.5], [-6.71, -1.13, 20.18], [-5.18, -8.91, 17.99], [-1.75, -1.65, 27.07], [-1.45, -3.22, 24.84], [-1.75, -1.64, 22.5], [-1.46, -3.23, 20.14], [-1.79, -1.61, 17.88], [-4.37, -0.6, 27.07], [-4.07, -2.17, 24.84], [-4.37, -0.59, 22.5], [-4.09, -2.19, 20.16], [-4.42, -0.69, 17.94], [-6.39, -2.7, 27.07], [-6.09, -4.26, 24.84], [-6.39, -2.69, 22.5], [-6.08, -4.27, 20.15], [-6.48, -2.69, 17.9], [-1.14, -4.79, 27.07], [-0.84, -6.36, 24.84], [-1.15, -4.79, 22.5], [-0.82, -6.34, 20.15], [-1.13, -4.78, 17.83], [-3.77, -3.74, 27.07], [-3.47, -5.31, 24.84], [-3.77, -3.74, 22.5], [-3.46, -5.31, 20.15], [-3.76, -3.75, 17.82], [-5.78, -5.84, 27.07], [-5.48, -7.41, 24.84], [-5.79, -5.84, 22.5], [-5.47, -7.39, 20.16], [-5.71, -5.81, 17.83]], "largest_force_eV_per_A": 0.077}, "run_times": ["structure search with the learned potential PET-MAD and D3 (69 atoms): 51 s on 16 vCPUs (AMD EPYC).", "r²SCAN+rVV10 relaxation of a slab in our DFT code, 2 runs (45 to 69 atoms): 35 to 151 s each on 16 vCPUs (Intel Xeon).", "r²SCAN+rVV10 single point of a slab in our DFT code, 2 runs (45 to 69 atoms): 32 to 258 s each on 16 vCPUs (Intel Xeon).", "r²SCAN+rVV10 relaxation of a slab in our DFT code (24 atoms): 134 s on 16 vCPUs (Intel Xeon).", "r²SCAN+rVV10 single point of a slab in our DFT code (24 atoms): 187 s on 16 vCPUs (Intel Xeon)."]}